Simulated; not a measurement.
{"step": "SiHCl* → SiH* + Cl*", "face": "Mo(110)", "about": "Part of a network of reactions for the thermal atomic layer deposition of Mo on itself. The slab was cut from the crystal at rev-vdW-DF2's lattice (a = 3.149 Å), and is 6.7 Å thick, with its lowest 50% of atoms held. In rev-vdW-DF2's tests of this slab with Cl, CO and an adatom, a finer k-mesh than the energies' moved an energy of adsorption by up to 0.03 eV (1.5%), a wider cell (where the site was the same) by 0.02 eV (0.8%), and more held layers by 0.02 eV (0.9%), where the percentages are of those energies' mean size. ", "method": "Plane-wave PAW DFT in our DFT code. rev-vdW-DF2 made the structures and vibrations, from starts that learned potentials proposed, and r²SCAN+rVV10, optB88-vdW and RPBE are single points on those structures. optB88-vdW is close kin to rev-vdW-DF2, so their agreement shows little, and RPBE has no dispersion, so it binds large fragments too weakly. A star marks what is adsorbed. Each fragment is alone in its cell on a clean face, where a film that grows is crowded and rough. Energies are electronic, with no zero-point energy unless they say so. The slab is Mo64, with its lowest 32 atoms held, in a cell of 1.12 nm² by 22.5 Å, with a dipole correction. Its k-mesh is 2×2 shifted for structures and 3×3 for energies, which are extrapolated from a Gaussian smearing of 0.2 eV. Each energy had a search for lower electronic states. rev-vdW-DF2's also tested for a magnet, and the other methods have spin only where it found one. Wavenumbers are with the slab held still, so by the reduced mass the stretch of a bond to one of its atoms is too low, by up to about half where that atom is much the lighter. Reactants and products are each at their lowest found, and apart, from runs that aren't among those timed here. Atoms count as bonded within 1.22 times the sum of their covalent radii plus 0.1 Å, and hollows of different stacking aren't told apart.", "search": "The learned potential PET-MAD began 18 scans and 40 guesses with the bonds half made, and refined the lowest, which it also tried at 24 other places. Another learned potential climbed from 32 copies of the lowest tops. A second search began from a low pose of SiHCl* that DFT had relaxed. DFT tried 2 of the lowest paths, and a lower one may exist. Moves between sites and conformers are taken to be faster than the step. One calculator jumped between all these structures, which is the likely cause of any warning on its trajectory's energy.", "known_errors": ["Against 15 barriers of small molecules on Ru, Rh, Ir and NiAl, derived from measurements (three are those of functionals that match molecular beams, one of them RPBE), the mean absolute error was 0.41 eV (46% of the mean size) in rev-vdW-DF2, 0.50 (55%) in r²SCAN+rVV10, 0.35 (39%) in optB88-vdW and 0.16 (18%) in RPBE. On average rev-vdW-DF2 put the 7 from the gas 0.56 eV (77%) too low, the 5 splittings on the surface 0.29 eV (31%) too low and the 3 recombinations 0.28 eV (22%) too high. In rev-vdW-DF2, 29 differences between them of over 0.2 eV (0.87 on average) were 58% off, and 86% had the right sign. So rev-vdW-DF2 missed our pass mark (0.2 eV and 25%, with differences under 50% off and 85% right in sign). RPBE met it. Trends between faces are barely tested. No measured case had a halogen, a precursor or a large ligand, or was on Mo or a silicide.", "A random 162 steps were searched again on PET-MAD alone, about three times as hard and from another seed. In rev-vdW-DF2 its top was over 0.1 eV lower (about 14% of a typical barrier) in 24, and that much higher in 11. Only 10 of the lower ones were converged saddles that lead to the products, and those were at most 0.5 eV lower.", "As a test of the program alone, VASP made r²SCAN+rVV10 single points on the same structures for 1099 steps of smaller fragments without spin. Its barriers differed from our DFT code's by a mean 0.004 eV (0.6% of their mean size), and by at most 0.03."], "outcome": "The top is a saddle that was converged on DFT's forces, with a negative curvature along its mode. DFT relaxations from its two sides gave the structures before and after it. Those could stop at 0.05 eV/Å, so either may be a shelf and no true minimum.", "top_above_the_reactants_eV": {"rev-vdW-DF2": 0.36, "r²SCAN+rVV10": 0.49, "optB88-vdW": 0.35, "RPBE": 0.64, "range": "0.29 eV, 63% of their mean size (0.14 eV without RPBE)"}, "reaction_energy_eV": {"rev-vdW-DF2": -0.96, "r²SCAN+rVV10": -1.03, "optB88-vdW": -0.97, "RPBE": -0.68, "range": "0.35 eV, 38% of their mean size (0.07 eV without RPBE)", "signs": "agree"}, "rates": {"about": "By transition-state theory, at kT/h over the highest in free energy of the top and the two sides, with no tunnelling, diffusion or count of equivalent paths. Where two fragments meet, a constant is per site, and is to be multiplied by both coverages. The adsorbate's atoms vibrate harmonically on a rigid slab, with imaginary modes and those under 50 cm⁻¹ raised to that, which understates the entropy of what is loosely bound.", "°C": [200, 300, 400], "forward": {"rev-vdW-DF2_zero_point_change_to_the_top_eV": -0.01, "rev-vdW-DF2_prefactor_over_the_top_at_300_°C_per_s": "8.1e+11", "log10_rate_constant_per_s": {"rev-vdW-DF2": [8.2, 8.8, 9.3], "r²SCAN+rVV10": [6.8, 7.7, 8.3], "optB88-vdW": [8.2, 8.9, 9.3], "RPBE": [5.1, 6.3, 7.1], "range": [3.1, 2.6, 2.2], "range_without_RPBE": [1.4, 1.2, 1.0]}}, "backward": {"rev-vdW-DF2_zero_point_change_to_the_top_eV": -0.02, "rev-vdW-DF2_prefactor_over_the_top_at_300_°C_per_s": "4.4e+12", "log10_rate_constant_per_s": {"rev-vdW-DF2": [-1.2, 1.2, 2.9], "r²SCAN+rVV10": [-3.3, -0.5, 1.4], "optB88-vdW": [-1.2, 1.2, 2.9], "RPBE": [-1.2, 1.2, 2.9], "range": [2.1, 1.7, 1.5], "range_without_RPBE": [2.1, 1.7, 1.5]}}}, "in_rev-vdW-DF2": {"apart": {"SiHCl*": "Si to 4 Mo; H to 1 Mo", "Cl*": "Cl to 3 Mo", "SiH*": "Si to 4 Mo"}, "along_the_path": {"before": {"eV_against_the_top_on_the_structures_mesh": -0.04, "parting_Si1–Cl3_Å": 2.25, "bonded": "Si to 3 Mo; H to 1 Mo; Cl to 1 Mo"}, "top": {"eV_against_the_top_on_the_structures_mesh": 0.0, "parting_Si1–Cl3_Å": 2.41, "bonded": "Si to 3 Mo; H to 1 Mo; Cl to 1 Mo"}, "after": {"eV_against_the_top_on_the_structures_mesh": -0.88, "parting_Si1–Cl3_Å": 3.45, "bonded": "Si to 4 Mo; H to 1 Mo; Cl to 3 Mo"}}, "at_the_top": {"bonds_to_the_slab_Å": {"Si1–Mo(s)": [2.48, 2.57, 2.75], "H2–Mo(s)": [1.89], "Cl3–Mo(s)": [2.48]}, "own_bonds_Å": {"Si1–H2": 1.67, "Si1–Cl3": 2.41}, "bader_charge_e": -0.67, "bader_charges_e": {"Si1": 0.48, "H2": -0.53, "Cl3": -0.61}, "work_function_eV": {"clean": 4.84, "with_it": 4.84}, "d_band_centre_of_the_bonded_atoms_when_clean_eV": -0.21, "largest_move_of_a_slab_atom_Å": 0.11, "wavenumbers_cm-1": "78i 93 137 201 245 273 576 1062 1315", "structure_Å": "Si1 0.00 0.00 1.96; H2 -1.54 0.66 1.91; Cl3 -1.16 -2.06 2.45; Mo(s) -0.50 -1.91 0.05; Mo(s) -1.50 0.77 0.02; Mo(s) 1.36 0.73 0.02"}}, "run_times": ["a search for a fragment's poses with the learned potential PET-MAD (67 atoms): 95 s on 16 vCPUs (AMD EPYC).", "a search for a step's saddles with the learned potential PET-MAD, 2 runs (67 atoms): 230 to 784 s each on 16 vCPUs (AMD EPYC, Intel Xeon).", "rev-vdW-DF2 search for a saddle and its ends in our DFT code, with the learned potential PET-MAD choosing the steps, 3 runs (67 atoms): 238 to 532 s each on 16 vCPUs (AMD EPYC, Intel Xeon).", "rev-vdW-DF2 relaxation of a slab in our DFT code (64 atoms): 29 s on 16 vCPUs (AMD EPYC).", "rev-vdW-DF2 single point on a slab in our DFT code, with a search for lower electronic states, 3 runs (64 to 67 atoms): 19 to 295 s each on 16 vCPUs (AMD EPYC).", "r²SCAN+rVV10 single point on a slab in our DFT code, with a search for lower electronic states, 2 runs (64 to 67 atoms): 119 to 123 s each on 16 vCPUs (AMD EPYC).", "optB88-vdW single point on a slab in our DFT code, with a search for lower electronic states, 2 runs (64 to 67 atoms): 37 to 41 s each on 16 vCPUs (AMD EPYC).", "RPBE single point on a slab in our DFT code, with a search for lower electronic states, 2 runs (64 to 67 atoms): 31 to 32 s each on 16 vCPUs (AMD EPYC).", "searches for saddles and their ends with a learned potential, and not DFT (67 atoms): 16 s on one shared H100.", "rev-vdW-DF2 force constants of an adsorbate by finite differences in our DFT code (67 atoms): 182 s on 16 vCPUs (AMD EPYC)."]}